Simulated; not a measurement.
{"formula": "AuCl3", "space_group": "P2_1/c", "property": "relaxed structure and ground state", "method": {"name": "r²SCAN+D4", "program": "dft", "in_general": "The crystal is relaxed with density functional theory in a plane-wave PAW code, using r²SCAN+D4, with spin. That is r²SCAN, a meta-GGA functional, with the D4 correction for dispersion forces. DFT starts from a learned potential's guess (PET-MAD or PET-OMat) where that lies near the starting structure, and from the starting structure too where the guess goes far. A few collinear magnetic orders are tried wherever a moment survives, and the relaxation keeps the starting symmetry unless such an order lowers it. All this is at 0 K, for perfectly ordered crystals, without zero-point energy, spin–orbit coupling or a Hubbard U. D4 adds an attraction between pairs of atoms, whose strength goes by their elements, their numbers of neighbours and their estimated charges, and a term for triples. For many elements the pairs' strength can change abruptly with the number of neighbours, which put steps of up to 40 meV per atom in the energies of their measured crystals as we scaled the cells. Such steps turned up with Be, Na, Mg, K, Ca, Cr, Mn, Fe, Co, Ni, Rb, Sr, Tc, Ru, Pd, In, Sn, Cs, Ba, Eu, Re, Os, Tl and Pb, though seldom with some of them. Smaller ones, of up to about 7 meV per atom, also turned up with some of the other elements, most often Mo and W."}, "structure": {"cell": {"a": 6.527, "b": 11.022, "c": 6.41, "beta": 113.11}, "sites": [["Au", "4e", 0.0367, 0.0875, 0.2364], ["Cl", "4e", 0.1969, 0.6601, 0.1085], ["Cl", "4e", 0.2619, 0.0048, 0.0618], ["Cl", "4e", 0.3323, 0.1706, 0.5194]], "relaxed_in": "r²SCAN+D4", "starting_structure": "a measured one from the Crystallography Open Database", "before_relaxation": {"space_group": "P2_1/c", "cell": {"a": 6.57, "b": 11.04, "c": 6.44, "beta": 113.3}, "sites": [["Au", "4e", 0.0415, 0.0868, 0.2337], ["Cl", "4e", 0.18, 0.662, 0.105], ["Cl", "4e", 0.258, 0.003, 0.059], ["Cl", "4e", 0.335, 0.169, 0.509]]}}, "values": {"volume_Å3_per_atom": 26.51, "density_g_per_cm3": 4.75, "formation_energy_eV_per_atom": -0.447, "band_gap_eV": 1.43, "least_direct_gap_eV": 1.52, "magnetic_order": "none"}, "measured": ["Measured at an unlisted temperature: a = 6.570 Å, b = 11.040 Å, c = 6.440 Å and β = 113.30° (Clark et al., Acta Crystallographica, 1958; COD 2310075). The relaxed volume is 1.1% smaller. In the measured cell, the relaxed fractional coordinates put every atom within 0.11 Å of its measured place."], "notes_on_the_results": {"notes": ["Relaxed AuCl₃: space group P2_1/c, 16 atoms in the primitive cell, 26.51 Å³ per atom, 4.75 g/cm³", "Neighbours: Au has 4 Cl at 2.26 to 2.36 Å [AuCl₄ square, angles 85 to 92°]. Cl1 has 1 Au at 2.27 Å. Cl2 has 2 Au at 2.35 and 2.36 Å (95° apart). Cl3 has 1 Au at 2.26 Å. The shortest Au–Au distance is 3.46 Å.", "The strongest bonds, judged by their lengths, form separate Au₂Cl₆ groups, and the shortest contact between those is Cl–Cl at 3.48 Å.", "DFT ends in this structure both from the starting structure and from a learned potential's guess.", "Formation energy: −0.447 eV per atom, from fcc Au (space group Fm-3m) and Cl₂ molecules.", "Magnetism: no moments survive from a start with parallel spins.", "Band gap (r²SCAN+D4): 1.43 eV, indirect, from the zone-boundary point k = (0.5, 0, 0) to a point near k = (0.57, 0, −0.43). The least direct gap is 1.52 eV, at a point near k = (0.56, 0, −0.22). Here k is in the reciprocal axes of the conventional cell."]}, "run_times": {"this_calculation": ["r²SCAN+D4 single point, 2 runs (16 atoms, spin-polarised): 17 s (20 k-points) and 18 s (24 k-points) on 4 vCPUs (AMD EPYC).", "r²SCAN+D4 relaxation, 4 runs (16 atoms): from 8 s (18 k-points, 4 steps) to 26 s (18 k-points, 5 steps) on 16 vCPUs, summing to 52 s.", "r²SCAN+D4 single point with band energies, 2 runs (16 atoms, 24 k-points): 7 s (bands at 56 k-points) and 17 s (bands at 87 k-points) on 16 vCPUs.", "r²SCAN+D4 single point with band energies (16 atoms, 24 k-points, bands at 25 k-points): 20 s on 4 vCPUs (AMD EPYC).", "Together these used 24 vCPU-minutes."]}}